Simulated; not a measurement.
{"step": "C2H6* → C2H5* + H*", "face": "NiAl(100)", "about": "Part of a network of reactions for the thermal atomic layer deposition of NiAl on itself. The slab was cut from the crystal at rev-vdW-DF2's lattice (a = 2.881 Å), and is 8.6 Å thick, with its lowest 57% of atoms held and Al outermost. In rev-vdW-DF2 its surface energy is 26% above that of the lowest face that was tried, (110), at chemical potentials midway between those of the film's equilibria with its two neighbouring solids. In rev-vdW-DF2's tests of this slab with Cl, CO and an adatom, a finer k-mesh than the energies' moved an energy of adsorption by up to 0.02 eV (1.4%), a wider cell (where the site was the same) by 0.007 eV (0.4%), and more held layers by 0.03 eV (1.9%), where the percentages are of those energies' mean size.", "method": "Plane-wave PAW DFT in our DFT code. rev-vdW-DF2 made the structures and vibrations, from starts that learned potentials proposed, and r²SCAN+rVV10, optB88-vdW and RPBE are single points on those structures. optB88-vdW is close kin to rev-vdW-DF2, so their agreement shows little, and RPBE has no dispersion, so it binds large fragments too weakly. A star marks what is adsorbed. Each fragment is alone in its cell on a clean face, where a film that grows is crowded and rough. Energies are electronic, with no zero-point energy unless they say so. The slab is Al48Ni36, with its lowest 48 atoms held, in a cell of 1.00 nm² by 27.5 Å, with a dipole correction. Its k-mesh is 2×2 shifted for structures and 3×3 shifted for energies, which are extrapolated from a Gaussian smearing of 0.2 eV. Each energy had a search for lower electronic states. rev-vdW-DF2's also tested for a magnet, and the other methods have spin only where it found one. Wavenumbers are with the slab held still, so by the reduced mass the stretch of a bond to one of its atoms is too low, by up to about half where that atom is much the lighter. Reactants and products are each at their lowest found, and apart, from runs that aren't among those timed here. Free molecules and solids were relaxed in rev-vdW-DF2 too, in cells and meshes of their own, and each method has one cutoff for them and the slab. Atoms count as bonded within 1.22 times the sum of their covalent radii plus 0.1 Å, and hollows of different stacking aren't told apart.", "search": "The learned potential PET-MAD began 18 scans and 40 guesses with the bonds half made, and refined the lowest, which it also tried at 24 other places. Another learned potential climbed from 32 copies of the lowest tops. DFT tried 2 of the lowest paths, and a lower one may exist. Moves between sites and conformers are taken to be faster than the step. One calculator jumped between all these structures, which is the likely cause of any warning on its trajectory's energy.", "known_errors": ["Against 15 barriers of small molecules on Ru, Rh, Ir and NiAl, derived from measurements (three are those of functionals that match molecular beams, one of them RPBE), the mean absolute error was 0.41 eV (46% of the mean size) in rev-vdW-DF2, 0.50 (55%) in r²SCAN+rVV10, 0.35 (39%) in optB88-vdW and 0.16 (18%) in RPBE. On average rev-vdW-DF2 put the 7 from the gas 0.56 eV (77%) too low, the 5 splittings on the surface 0.29 eV (31%) too low and the 3 recombinations 0.28 eV (22%) too high. In rev-vdW-DF2, 29 differences between them of over 0.2 eV (0.87 on average) were 58% off, and 86% had the right sign. So rev-vdW-DF2 missed our pass mark (0.2 eV and 25%, with differences under 50% off and 85% right in sign). RPBE met it. Trends between faces are barely tested. No measured case had a halogen, a precursor or a large ligand, or was on Mo or a silicide.", "A random 162 steps were searched again on PET-MAD alone, about three times as hard and from another seed. In rev-vdW-DF2 its top was over 0.1 eV lower (about 14% of a typical barrier) in 24, and that much higher in 11. Only 10 of the lower ones were converged saddles that lead to the products, and those were at most 0.5 eV lower.", "As a test of the program alone, VASP made r²SCAN+rVV10 single points on the same structures for 1099 steps of smaller fragments without spin. Its barriers differed from our DFT code's by a mean 0.004 eV (0.6% of their mean size), and by at most 0.03."], "outcome": "The top is a saddle that was converged on DFT's forces, with a negative curvature along its mode. DFT relaxations from its two sides gave the structures before and after it. Those could stop at 0.05 eV/Å, so either may be a shelf and no true minimum.", "top_above_the_reactants_eV": {"rev-vdW-DF2": 0.88, "r²SCAN+rVV10": 0.9, "optB88-vdW": 0.93, "RPBE": 1.18, "range": "0.30 eV, 31% of their mean size (0.05 eV without RPBE)"}, "top_above_the_free_molecule_eV": {"rev-vdW-DF2": 0.69, "r²SCAN+rVV10": 0.72, "optB88-vdW": 0.7, "RPBE": 1.27, "range": "0.58 eV, 69% of their mean size (0.03 eV without RPBE)", "signs": "agree"}, "reaction_energy_eV": {"rev-vdW-DF2": -0.63, "r²SCAN+rVV10": -0.7, "optB88-vdW": -0.69, "RPBE": -0.33, "range": "0.37 eV, 63% of their mean size (0.07 eV without RPBE)", "signs": "agree"}, "rates": {"about": "By transition-state theory, at kT/h over the highest in free energy of the top and the two sides, with no tunnelling, diffusion or count of equivalent paths. Where two fragments meet, a constant is per site, and is to be multiplied by both coverages. The adsorbate's atoms vibrate harmonically on a rigid slab, with imaginary modes and those under 50 cm⁻¹ raised to that, which understates the entropy of what is loosely bound.", "°C": [200, 300, 400], "forward": {"rev-vdW-DF2_zero_point_change_to_the_top_eV": -0.17, "rev-vdW-DF2_prefactor_over_the_top_at_300_°C_per_s": "4.7e+10", "log10_rate_constant_per_s": {"rev-vdW-DF2": [3.2, 4.5, 5.4], "r²SCAN+rVV10": [2.9, 4.2, 5.2], "optB88-vdW": [2.6, 4.0, 5.0], "RPBE": [-0.1, 1.8, 3.1], "range": [3.3, 2.7, 2.3], "range_without_RPBE": [0.6, 0.5, 0.4]}}, "backward": {"rev-vdW-DF2_zero_point_change_to_the_top_eV": -0.04, "rev-vdW-DF2_prefactor_over_the_top_at_300_°C_per_s": "4.0e+12", "log10_rate_constant_per_s": {"rev-vdW-DF2": [-3.1, -0.3, 1.6], "r²SCAN+rVV10": [-4.1, -1.2, 0.9], "optB88-vdW": [-4.3, -1.3, 0.8], "RPBE": [-3.1, -0.3, 1.6], "range": [1.2, 1.0, 0.8], "range_without_RPBE": [1.2, 1.0, 0.8]}}, "from_the_gas": {"about": "Of an ideal gas that is trapped at every collision, and then either leaves or takes this step, on 15 sites a nm².", "collisions_per_site_and_s_at_10_Pa": [15000.0, 13000.0, 12000.0], "log10_chance_per_collision": {"rev-vdW-DF2": [-8.7, -7.6, -6.7], "r²SCAN+rVV10": [-9.0, -7.8, -6.9], "optB88-vdW": [-8.8, -7.6, -6.7], "RPBE": [-14.8, -12.6, -11.0], "range": [6.1, 5.0, 4.3], "range_without_RPBE": [0.3, 0.2, 0.2]}}}, "in_rev-vdW-DF2": {"apart": {"C2H6*": "no bond to the slab", "C2H5*": "C to 1 Al", "H*": "H to 1 Al"}, "along_the_path": {"before": {"eV_against_the_top_on_the_structures_mesh": -0.92, "parting_C5–H8_Å": 1.11, "bonded": "no bond to the slab"}, "top": {"eV_against_the_top_on_the_structures_mesh": 0.0, "parting_C5–H8_Å": 1.48, "bonded": "C to 1 Al; H to 2 Al"}, "after": {"eV_against_the_top_on_the_structures_mesh": -1.45, "parting_C5–H8_Å": 3.14, "bonded": "C to 1 Al; H to 1 Al"}}, "at_the_top": {"bonds_to_the_slab_Å": {"C5–Al(s)": [2.2], "H8–Al(s)": [1.87, 1.98]}, "own_bonds_Å": {"C1–H2": 1.1, "C1–H3": 1.1, "C1–H4": 1.1, "C1–C5": 1.52, "C5–H6": 1.12, "C5–H7": 1.1}, "bader_charge_e": -0.76, "bader_charges_e": {"C1": 0.03, "H2": -0.02, "H3": 0.01, "H4": -0.0, "C5": -0.44, "H6": 0.0, "H7": 0.02, "H8": -0.35}, "work_function_eV": {"clean": 4.22, "with_it": 3.99}, "largest_move_of_a_slab_atom_Å": 0.12, "wavenumbers_cm-1": "1274i 65 79 142 202 229 320 607 760 902 972 1017 1110 1180 1261 1357 1389 1423 1436 2737 2909 2962 2973 2988", "structure_Å": "C1 0.00 0.00 3.12; H2 1.04 -0.02 2.76; H3 0.02 0.32 4.17; H4 -0.38 -1.03 3.09; C5 -0.85 0.93 2.27; H6 -0.33 1.91 2.14; H7 -1.82 1.18 2.74; H8 -1.53 -0.07 1.41; Al(s) -0.78 1.00 0.07; Al(s) -2.33 -1.32 0.10"}}, "notes": ["No barrier was sought between the gas and its adsorbed state."], "run_times": ["a search for a fragment's poses with the learned potential PET-MAD (92 atoms): 261 s on 16 vCPUs (Intel Xeon).", "a search for a step's saddles with the learned potential PET-MAD (92 atoms): 1,112 s on 16 vCPUs (AMD EPYC).", "rev-vdW-DF2 search for a saddle and its ends in our DFT code, with the learned potential PET-MAD choosing the steps (92 atoms): 961 s on 16 vCPUs (Intel Xeon).", "rev-vdW-DF2 relaxation of a slab in our DFT code (84 atoms): 53 s on 16 vCPUs (Intel Xeon).", "rev-vdW-DF2 single point on a slab in our DFT code, with a search for lower electronic states, 3 runs (84 to 92 atoms): 37 to 457 s each on 16 vCPUs (AMD EPYC, Intel Xeon).", "r²SCAN+rVV10 single point on a slab in our DFT code, with a search for lower electronic states, 2 runs (84 to 92 atoms): 130 to 198 s each on 16 vCPUs (AMD EPYC, Intel Xeon).", "optB88-vdW single point on a slab in our DFT code, with a search for lower electronic states, 2 runs (84 to 92 atoms): 69 to 73 s each on 16 vCPUs (AMD EPYC, Intel Xeon).", "RPBE single point on a slab in our DFT code, with a search for lower electronic states, 2 runs (84 to 92 atoms): 37 to 44 s each on 16 vCPUs (AMD EPYC, Intel Xeon).", "searches for saddles and their ends with a learned potential, and not DFT (92 atoms): 19 s on one shared H100.", "rev-vdW-DF2 force constants of an adsorbate by finite differences in our DFT code, 2 runs (92 atoms): 649 to 665 s each on 16 vCPUs (Intel Xeon)."]}